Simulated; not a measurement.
{"formula": "Sc2Pt4AlSi", "space_group": "Amm2", "property": "plasma frequency and Fermi velocity", "method": {"name": "r²SCAN", "program": "The DFT code and BoltzTraP2 26.3.1", "known_error": "In our tests on 28 metals, its plasma frequencies missed the measured ones by 13% in the median and were mostly too high, most of all in the magnets Fe and FeSn, at 1.7 and 2.6 times the measured."}, "notes": ["BoltzTraP2 interpolated the bands from 283 irreducible k-points. The sums over the Fermi surface are at 300 K, without spin–orbit coupling. The plasma frequency is Drude's, unscreened. All electrons are taken to have one mean free path λ, which isn't calculated. Correlations that make electrons heavier are left out."], "values": {"plasma_frequency_eV": 3.59, "rms_fermi_velocity_1e5_m_per_s": 5.28, "resistivity_times_mean_free_path_1e-16_ohm_m2": 22.0, "lowest_plasma_frequency_eV": 2.16, "highest_plasma_frequency_eV": 5.01, "resistivity_times_mean_free_path_along_best_axis_1e-16_ohm_m2": 11.9, "resistivity_times_mean_free_path_along_worst_axis_1e-16_ohm_m2": 48.3}, "structure": {"cell": {"a": 7.113, "b": 3.556, "c": 10.193}, "sites": [["Sc", "2a", 0, 0, 0], ["Sc", "2b", 0.5, 0, 0.086], ["Pt", "4c", 0.2062, 0, 0.6772], ["Pt", "4c", 0.3017, 0, 0.4076], ["Al", "2a", 0, 0, 0.2779], ["Si", "2b", 0.5, 0, 0.8072]], "relaxed_in": "r²SCAN", "starting_structure": "a calculated one from the Open Quantum Materials Database"}, "ground_state": {"method": "r²SCAN", "program": "dft", "energy_above_hull_meV_per_atom": 42, "magnetic_order": "none"}, "notes_on_the_results": {"notes": ["The plasma frequency is 5.01 eV along b, 2.96 along c and 2.16 along a, with a root mean square of 3.59. On their own k-mesh, these sums have 0.28 states per eV and atom at the Fermi level.", "The resistivity times λ is 11.9 × 10⁻¹⁶ Ω m² along b, 31.6 along c and 48.3 along a, with a harmonic mean of 22.0."]}, "run_times": {"this_property": ["r²SCAN single point with band energies (8 atoms, 400 k-points, bands at 120 k-points): 29 s on 4 vCPUs (AMD EPYC).", "r²SCAN single point with band energies, 2 runs (8 atoms, 400 k-points): 15 s (bands at 320 k-points) and 17 s (bands at 283 k-points) on 16 vCPUs (AMD EPYC).", "BoltzTraP2, band interpolation and Boltzmann transport, 2 runs (8 atoms, 4 bands): 5 s (120 irreducible k-points) and 6 s (283 irreducible k-points) on 4 vCPUs (AMD EPYC).", "Together these used 11 vCPU-minutes."]}}